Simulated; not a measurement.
{"formula": "V4Ru4Pt5", "space_group": "I4/m", "property": "electric field gradients and quadrupole couplings", "method": {"name": "r²SCAN", "program": "dft", "known_error": "These runs use the DFT code's usual PAW data, as the ground state did."}, "notes": ["The gradients are for atoms at rest. Vzz is the tensor's principal value of largest size. A coupling is the size of eQVzz/h, for the isotope's tabulated quadrupole moment Q (Stone, IAEA, INDC(NDS)-0833, 2021). A site's number counts its element's sites in the structure's order.", "Spin–orbit coupling is left out, which can move the gradients at and beside Pt. In our tests it moved some heavy elements' by next to nothing, and Bi's in Bi₂Se₃ by over half.", "The gradients are those of the magnetic state, whose order, uneven filling of the orbitals or slight distortion can give a site a gradient or an asymmetry that the structure's symmetry forbids. Where it makes a site's atoms differ, the largest is given. An NQR line leaves out the hyperfine field of that order, which would split it.", "The remaining notes are on the crystal's structure and ground state.", "r²SCAN can give a metal moments that are too large, or that the real one lacks, and can choose the wrong order."], "caution": "Some of these results are doubtful; see the notes after them.", "values": {"sites": {"V": {"Vzz_1e21_V_per_m2": -0.71, "asymmetry": 0.56, "isotope": "51V", "quadrupole_coupling_size_MHz": 0.888, "highest_NQR_line_MHz": 0.184}, "Ru": {"Vzz_1e21_V_per_m2": 2.3, "asymmetry": 0.7, "isotope": "101Ru", "quadrupole_coupling_size_MHz": 25.6, "highest_NQR_line_MHz": 7.12}, "Pt1": {"Vzz_1e21_V_per_m2": -6.39, "asymmetry": 0.0, "Vzz_axis": "along c"}, "Pt2": {"Vzz_1e21_V_per_m2": 6.77, "asymmetry": 0.53, "Vzz_axis": "at right angles to c"}}}, "structure": {"cell": {"a": 9.765, "c": 3.849}, "sites": [["V", "8h", 0.1466, 0.237, 0], ["Ru", "8h", 0.0803, 0.6141, 0], ["Pt", "2a", 0, 0, 0], ["Pt", "8h", 0.3046, 0.4538, 0]], "relaxed_in": "r²SCAN", "starting_structure": "a calculated one from the Alexandria database"}, "ground_state": {"method": "r²SCAN", "program": "dft", "energy_above_hull_meV_per_atom": 105, "magnetic_order": "ferromagnetic"}, "notes_on_the_results": {"notes": ["By Löwdin's projections in the DFT code, Pt1's d orbitals hold 8.94 electrons, and dxy + dx²−y² − (dxz + dyz)/2 − dz² is 0.00, with z along the axis of Vzz; Pt2's d orbitals hold 8.87 electrons, and dxy + dx²−y² − (dxz + dyz)/2 − dz² is −0.02, with z along the axis of Vzz. These counts move charge from anions to cations, so they compare only between sites with like neighbours, and to about 0.03 electron. A positive imbalance makes Vzz more positive, but uneven p orbitals, which aren't counted, often outweigh it.", "The gradient at Pt1 and Pt2 is what is left of large parts that cancel.", "At V and Ru, a coarser mesh of k-points may change the gradient by up to a quarter, or by 0.04 × 10²¹ V/m² where it is small.", "We haven't compared a gradient at Pt1 and Pt2 with measurement, so the known error doesn't cover it."]}, "run_times": {"this_property": ["r²SCAN single point with electric field gradients (13 atoms, 1,029 k-points, spin-polarised): 1.8 min on 16 vCPUs (Intel Xeon).", "r²SCAN single point with electric field gradients on a coarser k-mesh as a check (13 atoms, 648 k-points, spin-polarised): 94 s on 16 vCPUs (Intel Xeon).", "r²SCAN single point (13 atoms, 648 k-points, spin-polarised): 52 s on 16 vCPUs (AMD EPYC).", "Together these used 68 vCPU-minutes."]}}